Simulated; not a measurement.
{"subject": "Segregation of O as an interstitial to the (10-11) twin boundary of TaN (WC type)", "series": ["Guests as interstitials at the (10-11) twin boundary of TaN (WC type), in which the guest changes", "O as an interstitial at the grain boundaries of TaN (WC type), in which the boundary changes"], "method": "Plane-wave PAW r²SCAN, at a cutoff of 540 eV, with no spin–orbit coupling, zero-point energy or entropy. The periodic cell has 256 sites and one guest for every 0.90 nm² of the boundary, 9.7 Å from its images. Its size is fixed, and its second boundary, whose atoms are held, is 15.5 Å away. The learned potential PET-MAD proposed forms at the boundary from 64 starts. r²SCAN relaxed 2 of those forms, mostly the likeliest to be lowest. The perfect crystal, in a cell of 128 sites, was searched likewise. Throughout, the perfect crystal included, the guest is an added atom. It may prefer another sort of site, which isn't compared here. A guest beside a vacancy wasn't tried, and a large one may lie lower there. Relaxations ran to 0.015 eV/Å, looser than the program's default, on 4 k-points with a Gaussian smearing of 0.25 eV. Each energy is a single point on 21 k-points, at a smearing of 0.15 eV, with a search for lower electronic states, extrapolated to no smearing. In those the program solves a few k-points and interpolates to the rest, which isn't its default, and the search's trials take a coarser mesh. The other cells' meshes are about as dense. The other methods are such single points on r²SCAN's lowest structures, scaled to their own volume of TaN: PBEsol (510 eV, lengths × 0.9954) and RPBE (510 eV, lengths × 1.0098). Neighbours are an element's atoms up to 1.25 times as far as its nearest. A segregation energy is a form's energy less that of the guest's lowest form in the perfect crystal, so a negative one means that the boundary binds it. Whether the guest would dissolve or precipitate isn't tested.", "known_errors": "In our tests on 6 cases in conducting compounds, twice the area moved the lowest segregation energy by 0.03 eV on average (3% of the mean size, and at most 0.05 eV), and the change in the work of separation by 0.02 eV on average (2% of the mean size, and at most 0.03 eV). Harder searches on other potentials found a form over 0.05 eV lower, in the bulk or at the boundary, in 1 of 20 random cases, and on the faces in 1 of 20. The wider cells were of NiAl, RuAl and TiN, the searches were in those, ZrN and TaN, and neither had a silicide or an antisite. An added guest in a conducting compound has many forms. ", "lab_check": "Too few measurements could be compared to pass or fail our segregation energies in conducting compounds. Against the only one, a loosely measured free energy in NiAl, r²SCAN bound the guest too strongly, by 438% of the measured size.", "clean_boundary": {"method": "r²SCAN", "crystal": "WC type", "disorientation_deg": 82.79, "energy_J_m2": 1.628, "excess_volume_A": 0.28, "work_of_separation_J_m2": 4.86, "roomiest_hole_radius_A": 2.07, "roomiest_hole_radius_in_the_bulk_A": 1.84, "repeat_in_coincidence_cells": 1, "found_by": "A search of 859 trials on interatomic potentials, ranked by the learned PET-MAD, varied the grains' slide, the boundary's number of atoms and its repeat, at the crystal's composition. r²SCAN relaxed the lowest candidates, and this is the lowest of those that ended soundly, or the simplest that ties with it."}, "in_the_perfect_crystal": [{"form": "interstitial", "r²SCAN": {"nearest_site_of_the_clean_cell_A": 1.7, "guest_to_neighbours_A": {"Ta": [1.86, 1.86, 1.86], "N": [2.35, 2.35, 2.35, 2.35, 2.35, 2.35]}, "guest_Voronoi_volume_A3": 8.2, "largest_move_of_the_host_A": 0.16, "guest_Bader_charge_e": -1.19}}], "at_the_boundary": [{"form": "interstitial, on the plane", "such_places_per_nm2": 8.86, "r²SCAN": {"nearest_site_of_the_clean_cell_A": 1.97, "guest_to_neighbours_A": {"Ta": [2.01, 2.01, 2.09, 2.09], "N": [2.38, 2.38, 2.48, 2.48, 2.55, 2.7]}, "guest_Voronoi_volume_A3": 9.3, "largest_move_of_the_host_A": 0.12, "guest_Bader_charge_e": -1.3, "segregation_energy_eV": -3.23}}, {"form": "on a site of N, whose atom it has pushed into a hole, 1.4 Å from the plane", "such_places_per_nm2": 8.86, "r²SCAN": {"site_without_the_guest": {"neighbours": "6 Ta at a mean 2.26 Å and 8 N at a mean 3.03 Å", "Voronoi_volume_A3": 11.6}, "guest_to_neighbours_A": {"Ta": [2.08, 2.17, 2.26, 2.26, 2.36], "N": [2.48, 2.76, 2.79, 2.86, 2.86, 3.07, 3.07]}, "guest_Voronoi_volume_A3": 11.2, "largest_move_of_the_host_but_for_the_pushed_atom_A": 0.19, "guest_Bader_charge_e": -1.32, "segregation_energy_eV": -1.77}}], "lowest_form": {"segregation_energy_eV": {"r²SCAN": -3.23, "PBEsol": -3.22, "RPBE": -2.91}, "agreement": "The methods agree on the sign. In r²SCAN, PBEsol and RPBE the boundary binds the guest. They span 0.32 eV, or 10% of the largest."}, "cohesion": {"method": "The cell is parted at the weakest cut that was found for the clean boundary (others may be as weak) by 13 Å of vacuum, with a dipole correction, and relaxed. The change in the work of separation is the guest's energy on the faces less that in its lowest form at the boundary (Rice and Wang's measure), so a positive one strengthens it and a negative one embrittles it. This is ideal brittle parting, with no plasticity, and it matters only as far as the guest gathers there. r²SCAN relaxed 1 of the potential's forms on the faces.", "lab_check": "Too few measurements could be compared to pass or fail our changes to cohesion in conducting compounds. r²SCAN had the right sign for 0 of 2 guests that mechanical tests find to strengthen NiAl's boundaries, or for 2 of 2 with the guest left where the cut finds it. No other compound was checked.", "doubts": ["Some of these results are doubtful; see the notes after them."], "with_the_guest_in_its_lowest_form_on_or_just_under_either_face": {"form": "added, 1.4 Å beyond the outermost plane of a face that ends in N and Ta", "r²SCAN": {"guest_to_neighbours_A": {"Ta": [1.96, 1.96], "N": [2.66, 2.95, 2.95]}, "largest_move_of_the_host_A": 0.09, "guest_Bader_charge_e": -1.19, "change_in_work_function_eV": 0.03, "segregation_energy_eV": -5.85}, "change_in_work_of_separation_eV_per_guest": {"r²SCAN": -2.62, "PBEsol": -2.67, "RPBE": -2.87}, "at_this_coverage": {"r²SCAN": {"J_m2": -0.46, "percent_of_the_clean_work": -9.6}}, "agreement": "The methods agree on the sign. In r²SCAN, PBEsol and RPBE it lowers the work of separation of the boundary. They span 0.25 eV, or 9% of the largest."}, "with_the_guest_left_where_that_cut_finds_it": "the same form", "notes_on_the_results": {"doubts": ["In r²SCAN, PBEsol and RPBE, on the faces, the cell without the guest is magnetic, and the guest can change its moments."]}}, "structure": {"about": "The lowest form at the boundary, relaxed in r²SCAN, in Å, from the guest outwards. The boundary is normal to z.", "cell": [[5.873, 7.691, 0.0], [-5.873, 7.691, 0.0], [0.0, 0.0, 31.073]], "atoms": "O 0.00 0.00 0.00; Ta -1.49 -0.84 -1.06; Ta 1.49 -0.84 -1.06; Ta -1.49 0.94 1.13; Ta 1.49 0.94 1.13; N -1.55 1.58 -0.88; N 1.55 1.58 -0.88; N -1.51 -1.23 1.54; N 1.51 -1.23 1.54; N 0.00 -2.39 -0.88; N 0.00 -0.27 -2.68; N 0.00 2.64 1.45; Ta 0.00 -2.90 1.13; Ta 0.00 -0.74 3.05; Ta 0.00 3.03 -1.01; Ta 1.47 1.38 -2.96; Ta -1.47 1.38 -2.96; N 1.47 0.91 3.38; N -1.47 0.91 3.38; N -2.94 -2.35 -0.88; N 2.94 -2.35 -0.88; Ta 0.00 -2.49 -2.98; N 2.93 -0.28 -2.63; N -2.93 -0.28 -2.63; N -2.94 2.64 1.46; N 2.94 2.64 1.46; Ta -2.94 -2.90 1.14; Ta 2.94 -2.90 1.14; Ta -2.95 -0.73 3.04; Ta 2.95 -0.73 3.04; Ta -2.96 3.05 -1.03; Ta 2.96 3.05 -1.03; N 0.00 -2.94 3.39; Ta -1.47 3.11 3.03; Ta 1.47 3.11 3.03; Ta -4.41 -0.82 -1.02; Ta 4.41 -0.82 -1.02; Ta -4.41 0.96 1.12; Ta 4.41 0.96 1.12; N 1.47 3.58 -2.63; N -1.47 3.58 -2.63; N 4.41 1.49 -0.88; N -4.41 1.49 -0.88; Ta 0.00 -4.67 -1.02; N -4.41 -1.19 1.46; N 4.41 -1.19 1.46; Ta 2.94 -2.48 -2.97; Ta -2.94 -2.48 -2.97; Ta 0.00 -0.32 -4.88; Ta 0.00 4.79 1.12; N 0.00 1.89 -4.56; N 1.46 -4.12 -2.64; N -1.46 -4.12 -2.64; Ta 0.00 1.43 4.95; N 1.47 -1.96 -4.56; N -1.47 -1.96 -4.56; N 0.00 -5.03 1.46; N 0.00 -0.78 5.28; N 2.94 -2.94 3.38; N -2.94 -2.94 3.38; N 0.00 5.33 -0.88; Ta 4.41 1.37 -2.96; Ta -4.41 1.37 -2.96; N -4.41 0.92 3.38; N 4.41 0.92 3.38; Ta -1.47 -4.57 3.03; Ta 1.47 -4.57 3.03; Ta 2.94 -0.32 -4.88; Ta -2.94 -0.32 -4.88; Ta 1.47 -2.42 4.96; Ta -1.47 -2.42 4.96; N 2.94 1.88 -4.55; N -2.94 1.88 -4.55; N 0.00 4.76 3.38; Ta 2.94 1.43 4.96; Ta -2.94 1.43 4.96; Ta 0.00 5.22 -2.96; N 2.94 -0.78 5.28; N -2.94 -0.78 5.28; Ta 1.47 3.52 -4.88; Ta -1.47 3.52 -4.88; N 1.47 3.07 5.27; N -1.47 3.07 5.27; Ta 1.47 -4.17 -4.88; Ta -1.47 -4.17 -4.88; N 1.47 0.20 -6.46; N -1.47 0.20 -6.46; Ta 1.47 -0.25 6.86; Ta -1.47 -0.25 6.86; Ta 0.00 1.84 -6.78; N 1.47 -4.62 5.27; N -1.47 -4.62 5.27; Ta 1.47 -2.01 -6.78; Ta -1.47 -2.01 -6.78; N 0.00 1.39 7.18; Ta 1.47 5.27 4.96; Ta -1.47 5.27 4.96; N 0.00 -5.81 -4.56; N 0.00 -3.65 -6.47; N 1.47 5.73 -4.56; N -1.47 5.73 -4.56; Ta 0.00 6.96 3.03; Ta 2.94 1.84 -6.78; Ta -2.94 1.84 -6.78; N 0.00 4.04 -6.46; N 1.47 -2.46 7.18; N -1.47 -2.46 7.18; Ta 0.00 3.59 6.86; N 4.40 0.20 -6.46; N -4.41 0.20 -6.46; N 0.00 7.41 -2.63; N 2.94 1.39 7.18; N -2.94 1.39 7.18; N 2.94 -3.65 -6.46; N -2.94 -3.65 -6.46; Ta 0.00 -6.26 4.96; Ta 0.00 -4.10 6.86; Ta 4.40 -0.26 6.86; Ta -4.41 -0.26 6.86; Ta 2.94 3.59 6.86; Ta -2.94 3.59 6.86; N 0.00 -1.49 -8.37; N 0.00 6.91 5.27; Ta 1.47 0.15 -8.69; Ta -1.47 0.15 -8.69; N 1.47 2.36 -8.37; N -1.47 2.36 -8.37; Ta 0.00 7.37 -4.87; Ta 0.00 -5.86 -6.78; Ta 1.47 5.68 -6.78; Ta -1.47 5.68 -6.78; Ta 0.00 -1.94 8.77; N 2.94 -1.49 -8.37; N -2.94 -1.49 -8.37; N 1.47 5.23 7.18; N -1.47 5.23 7.18; Ta 1.47 1.91 8.77; Ta -1.47 1.91 8.77; N 1.47 -0.30 9.09; N -1.47 -0.30 9.09; Ta 0.00 -3.69 -8.69; Ta 2.94 -1.94 8.77; Ta -2.94 -1.94 8.77; N 0.00 -6.30 7.18; Ta 0.00 4.00 -8.69; Ta 4.40 0.15 -8.69; Ta -4.41 0.15 -8.69; N 0.00 3.55 9.09; Ta 2.94 -3.69 -8.69; Ta -2.94 -3.69 -8.69; N 0.00 -4.14 9.09; Ta 4.40 1.91 8.77; Ta -4.41 1.91 8.77; N 1.47 -5.34 -8.37; N -1.47 -5.34 -8.37; N 4.40 -0.30 9.09; N -4.41 -0.30 9.09; N 2.94 3.55 9.09; N -2.94 3.55 9.09; N 0.00 0.67 -10.28; N 0.00 6.20 -8.37; Ta 0.00 5.75 8.77; Ta 0.00 0.23 10.67; Ta 0.00 -1.53 -10.60; N 2.94 0.67 -10.28; N -2.94 0.67 -10.28; N 1.47 -3.18 -10.28; N -1.47 -3.18 -10.28; Ta 1.47 2.31 -10.60; Ta -1.47 2.31 -10.60; Ta 2.94 0.23 10.67; Ta -2.94 0.23 10.67; Ta 2.94 -1.53 -10.60; Ta -2.94 -1.53 -10.60; N 0.00 -1.98 10.99; N 1.47 1.87 10.99; N -1.47 1.87 10.99; N 1.47 4.52 -10.28; N -1.47 4.52 -10.28; Ta 1.47 -3.62 10.67; Ta -1.47 -3.62 10.67; Ta 1.47 4.07 10.67; Ta -1.47 4.07 10.67; N 2.94 -1.98 10.99; N -2.94 -1.98 10.99; Ta 1.47 -5.38 -10.60; Ta -1.47 -5.38 -10.60; N 4.40 1.87 10.99; N -4.41 1.87 10.99; Ta 0.00 6.16 -10.60; N 1.47 -1.02 -12.17; N -1.47 -1.02 -12.17; N 0.00 5.71 10.99; N 0.00 -7.02 -10.28; N 0.00 2.82 -12.17; Ta 0.00 0.62 -12.52; Ta 1.47 -1.46 12.58; Ta -1.47 -1.46 12.58; Ta 0.00 2.38 12.58; N 2.94 2.82 -12.17; N -2.94 2.82 -12.17; Ta 2.94 0.62 -12.52; Ta -2.94 0.62 -12.52; N 0.00 0.19 12.92; N 4.40 -1.02 -12.17; N -4.41 -1.02 -12.17; Ta 1.47 -3.22 -12.52; Ta -1.47 -3.22 -12.52; Ta 0.00 -7.46 10.67; N 0.00 -4.87 -12.17; Ta 2.94 2.38 12.58; Ta -2.94 2.38 12.58; N 2.94 0.19 12.92; N -2.94 0.19 12.92; Ta 1.47 4.47 -12.52; Ta -1.47 4.47 -12.52; Ta 4.40 -1.46 12.58; Ta -4.41 -1.46 12.58; N 1.47 -3.66 12.92; N -1.47 -3.66 12.92; N 1.47 4.03 12.92; N -1.47 4.03 12.92; Ta 0.00 -5.31 12.58; N 1.47 1.08 -14.09; N -1.47 1.08 -14.09; N 0.00 -2.76 -14.09; Ta 0.00 -7.07 -12.52; Ta 1.47 -1.06 -14.42; Ta -1.47 -1.06 -14.42; Ta 1.47 0.73 14.52; Ta -1.47 0.73 14.52; N 2.94 -2.76 -14.09; N -2.94 -2.76 -14.09; Ta 0.00 2.79 -14.42; N 4.40 1.08 -14.09; N -4.41 1.08 -14.09; N 1.47 -1.58 14.66; N -1.47 -1.58 14.66; N 0.00 2.26 14.66; Ta 0.00 -3.12 14.52; N 0.00 4.93 -14.09; N 0.00 -7.51 12.92; Ta 2.94 2.79 -14.42; Ta -2.94 2.79 -14.42; Ta 4.40 -1.06 -14.42; Ta -4.41 -1.06 -14.42; N 2.94 2.26 14.66; N -2.94 2.26 14.66; Ta 2.94 -3.12 14.52; Ta -2.94 -3.12 14.52; Ta 4.40 0.73 14.52; Ta -4.41 0.73 14.52; Ta 0.00 -4.90 -14.42; Ta 0.00 4.57 14.52; N 4.40 -1.58 14.66; N -4.41 -1.58 14.66; N 0.00 -5.43 14.66"}, "run_times": ["relaxations with the learned potential PET-MAD, which propose the guest's sites, 4 runs (128 to 256 atoms): 204 to 715 s each on 16 vCPUs (AMD EPYC).", "r²SCAN relaxation, 2 runs (128 to 129 atoms): 329 to 391 s each on 8 vCPUs (AMD EPYC, Intel Xeon).", "r²SCAN single point, with a search for lower electronic states, in the DFT code, 2 runs (128 to 129 atoms): 545 to 715 s each on 16 vCPUs (AMD EPYC, Intel Xeon).", "PBEsol stresses of the perfect crystal, for its lattice, in the DFT code (2 atoms): 7 s on 16 vCPUs (AMD EPYC).", "PBEsol single point, with a search for lower electronic states, in the DFT code, 2 runs (128 to 129 atoms): 364 to 375 s each on 16 vCPUs (AMD EPYC, Intel Xeon).", "RPBE stresses of the perfect crystal, for its lattice, in the DFT code (2 atoms): 10 s on 16 vCPUs (AMD EPYC).", "RPBE single point, with a search for lower electronic states, in the DFT code, 2 runs (128 to 129 atoms): 362 to 957 s each on 16 vCPUs (AMD EPYC, Intel Xeon).", "r²SCAN relaxation, 4 runs (256 to 257 atoms): 865 to 1,010 s each on 16 vCPUs (Intel Xeon, Intel Xeon 6975P-C).", "r²SCAN single point, with a search for lower electronic states, in the DFT code (256 atoms): 1,665 s on 32 vCPUs (AMD EPYC).", "r²SCAN single point, with a search for lower electronic states, in the DFT code, 5 runs (256 to 257 atoms): 79 to 511 s each on one H100.", "PBEsol single point, with a search for lower electronic states, in the DFT code, 4 runs (256 to 257 atoms): 50 to 197 s each on one H100.", "RPBE single point, with a search for lower electronic states, in the DFT code, 4 runs (256 to 257 atoms): 47 to 225 s each on one H100.", "r²SCAN relaxation, 4 runs (256 to 257 atoms): 118 to 180 s each on one H100."]}